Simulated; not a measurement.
{"formula": "C9H8N2O7S", "space_group": "P-1", "property": "spin–orbit splittings at the band edges", "method": {"name": "r²SCAN with spin–orbit coupling", "program": "dft", "known_error": "In our tests on 11 semiconductors with no atom heavier than tellurium, r²SCAN's split-off energies were typically 5% under the measured ones (in Carrier and Wei, arXiv:cond-mat/0403409), while its gaps are usually too narrow, and its spin splittings have had only one test against measurement (Sakano et al., arXiv:1205.3005)."}, "notes": ["The bands, and so the gap, were made self-consistent with spin–orbit coupling, with no atom moved.", "The crystal has an inversion, which with time reversal keeps every level twofold, so no band's spins are split.", "Coordinates of k are in the reciprocal axes of the conventional cell.", "The remaining notes are on the crystal's structure and ground state.", "In a crystal of molecules, the gap in r²SCAN+rVV10 was typically 35 to 45% narrower than by G₀W₀ in our tests."], "values": {"r²SCAN_gap_without_the_coupling_eV": 2.08, "r²SCAN_gap_with_the_coupling_eV": 2.08, "valence_top_at": "zone-boundary point k = (0, 0.5, −0.5)", "conduction_bottom_at": "zone-boundary point k = (0, 0.5, 0)", "valence_spin_splitting_meV": 0, "valence_spin_splitting_coefficient_α_eV_Å": 0, "conduction_spin_splitting_meV": 0, "conduction_spin_splitting_coefficient_α_eV_Å": 0}, "structure": {"cell": {"a": 7.706, "b": 7.941, "c": 9.73, "alpha": 87.46, "beta": 66.95, "gamma": 68.14}, "sites": [["C", "2i", 0.0209, 0.2518, 0.3795], ["C", "2i", 0.0429, 0.7719, 0.09], ["C", "2i", 0.0692, 0.1715, 0.6043], ["C", "2i", 0.1135, 0.6807, 0.3094], ["C", "2i", 0.1386, 0.1281, 0.4458], ["C", "2i", 0.1395, 0.0895, 0.8188], ["C", "2i", 0.1687, 0.6595, 0.1528], ["C", "2i", 0.1573, 0.5963, 0.5383], ["C", "2i", 0.2272, 0.5634, 0.3856], ["H", "2i", 0.0834, 0.7502, -0.0288], ["H", "2i", 0.2408, 0.5088, 0.5988], ["H", "2i", 0.2483, -0.0015, 0.86], ["H", "2i", 0.3094, 0.5506, 0.0819], ["H", "2i", 0.3174, 0.9509, 0.611], ["H", "2i", 0.366, 0.9396, 0.272], ["H", "2i", 0.4257, 0.3202, 0.8482], ["H", "2i", 0.4766, 0.1943, 0.9663], ["O", "2i", 0.0387, 0.3698, 0.1583], ["O", "2i", 0.1712, 0.075, 0.1527], ["O", "2i", 0.3064, 0.9824, 0.3844], ["O", "2i", 0.3876, 0.5382, 0.7868], ["O", "2i", 0.4387, 0.2758, 0.1816], ["O", "2i", 0.4647, 0.1936, 0.8709], ["O", "2i", 0.4949, 0.7269, 0.5927], ["N", "2i", 0.0817, 0.2315, 0.219], ["N", "2i", 0.1873, 0.0635, 0.6727], ["S", "2i", 0.4646, 0.378, 0.2884]], "relaxed_in": "r²SCAN+rVV10", "starting_structure": "a measured one from the Crystallography Open Database"}, "ground_state": {"method": "r²SCAN+rVV10", "program": "dft", "energy_above_hull_meV_per_atom": 309, "magnetic_order": "none"}, "notes_on_the_results": {"notes": ["Without the coupling, neither edge is a threefold level that lies clear of the other bands, so no split-off energy is given.", "The remaining notes are on the crystal's structure and ground state.", "Its volume ends 7% smaller than in the measured structure from which it began. The calculation leaves out thermal and zero-point expansion."]}, "run_times": {"this_property": ["r²SCAN single point, 2 runs (54 atoms): 13 s (3×3×3 k-mesh) and 15 s (80 k-points) on 16 vCPUs (Intel Xeon).", "r²SCAN single point with band energies, 3 runs (54 atoms, 3×3×3 k-mesh): from 17 s (bands at 45 k-points) to 35 s (bands at 106 k-points) on 16 vCPUs (Intel Xeon), summing to 77 s.", "r²SCAN+SOC single point with band energies (54 atoms, 3×3×3 k-mesh, with a search for the band edges over many further k-points): 31 s on 16 vCPUs (Intel Xeon).", "Together these used 36 vCPU-minutes."]}}